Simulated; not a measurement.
{"formula": "Sr4SbPBr2", "space_group": "P2/m", "property": "refractive index and optical absorption", "method": {"name": "r²SCAN+rVV10 by independent particles, moved to HSE06's gap, without excitons, local fields, phonons or spin–orbit coupling", "program": "dft", "known_error": "In our tests on 54 crystals with direct gaps over 1.2 eV, it missed the refractive index measured below the gap by 3% on average, while Abbe numbers were about a quarter too high, and absorption near the edge was often only half the measured."}, "notes": ["If p, d or f levels of Sb form a band edge, spin–orbit coupling mixes them, which can brighten a weak or forbidden transition, though not one that parity forbids, and can shrink the spread between polarisations.", "The onsets share the error of HSE06's gap. In our tests on 150 semiconductors to which it gave 1 to 4 eV, HSE06 missed the measured gap by 0.3 eV on average, and was up to about 1 eV too narrow in ionic ones.", "The remaining notes are on the crystal's structure and ground state.", "The gap in r²SCAN+rVV10 is typically 20 to 30% too narrow, by our tests."], "caution": "Some of these results are doubtful; see the notes after them.", "structure": {"cell": {"a": 7.807, "b": 4.602, "c": 8.009, "beta": 110.06}, "sites": [["Sr", "2m", 0.2163, 0, 0.7273], ["Sr", "2n", 0.2212, 0.5, 0.2553], ["Sb", "1a", 0, 0, 0], ["P", "1f", 0, 0.5, 0.5], ["Br", "1e", 0.5, 0.5, 0], ["Br", "1g", 0.5, 0, 0.5]], "relaxed_in": "r²SCAN+rVV10", "starting_structure": "a calculated one from the Alexandria database"}, "values": {"refractive_index_at_long_wavelengths": 2.36, "electronic_permittivity": 5.57, "refractive_index_at_589_nm": 2.78, "refractive_index_at_589_nm_by_polarisation": {"nearly perpendicular to the bc plane": 2.67, "along b": 2.73, "at 5° from c": 2.96}, "birefringence_at_long_wavelengths": 0.048, "birefringence_at_589_nm": 0.289, "abbe_number": null, "onset_of_direct_absorption_at_1_per_μm_eV": 1.68, "onset_above_band_gap_eV": 0.09, "onset_of_direct_absorption_at_10_per_μm_eV": 2.45, "direct_absorption_at_589_nm_per_μm": 3.4, "efficiency_of_an_ideal_solar_cell_0.5_μm_thick_by_direct_absorption_percent": 26.4}, "ground_state": {"method": "r²SCAN+rVV10", "program": "dft", "energy_above_hull_meV_per_atom": 42, "magnetic_order": "none"}, "notes_on_the_results": {"notes": ["Every transition is moved up by 0.37 eV, which makes the least direct gap 1.59 eV, as in HSE06. That is also its band gap.", "The transition across r²SCAN+rVV10's least direct gap, at Γ, is weak: its Kane energy 2|p|²/m is 0.67 eV, as a mean over polarisations. The first transition at that point whose mean Kane energy is 1 eV or more lies 1.37 eV higher.", "Some polarisation reaches 1 per μm at 1.61 eV, and at 2.21 eV all of them do, a spread of 0.60 eV. The first polarisation lies along b and the last nearly perpendicular to the bc plane, 90° apart.", "Up to 9 eV, the mean ε₂, smoothed by 0.1 eV, has peaks of 6.1 at 4.0 eV, 5.4 at 5.8 eV and 5.6 at 6.7 eV.", "Light of 589 nm lies above the direct gap, so the index there is the real part of a complex one, which we haven't tested and which can change fast with the wavelength. The mean index rises by 0.1434 from 656 to 486 nm, for an Abbe number of 12.5, which doesn't count, since the crystal absorbs at or near those wavelengths.", "Sunlight (AM1.5G) offers 25.7 mA/cm² above the band gap of 1.59 eV, of which a film 500 nm thick on a mirror, with no reflection at its front, absorbs 22.2. With only the radiative loss of a perfect absorber with that gap, a film's efficiency would be 26.4%.", "Spin–orbit coupling, which is left out, narrows the least direct gap by 0.06 eV, and may move the onsets by as much."]}, "run_times": {"this_property": ["HSE06 single point with band energies (8 atoms, 54 k-points, bands at 6 k-points): 19 s on 16 vCPUs (Intel Xeon).", "r²SCAN+rVV10 single point with independent-particle optics (8 atoms, 54 k-points, 104 bands, k·p interpolation between the k-points): 48 s on 4 vCPUs (Intel Xeon).", "r²SCAN+rVV10 single point with independent-particle optics (8 atoms, 54 k-points, 1 k-point for the optics, 34 empty bands): 24 s on 4 vCPUs (Intel Xeon).", "Together these used 9.9 vCPU-minutes."]}}